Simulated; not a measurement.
{"formula": "LaTe2", "space_group": "Pma2", "property": "Seebeck coefficient against doping and temperature", "of": {"carriers": "electrons"}, "method": {"name": "Boltzmann equation at a constant relaxation time, on HSE06's bands with spin–orbit coupling, as our own script fitted them to its levels and r²SCAN's", "program": "The DFT code and BoltzTraP2 26.3.1", "known_error": "In our tests on five undoped semimetals at 300 K, it had the wrong sign in two, and missed the measured coefficients by 8 to 79 μV/K, while it gave another, Fe₂VAl, a false gap of about 1 eV. In later tests with the DFT code on ScAs and WSi₂, whose bands overlap by over 1 eV, it had the right signs, and missed their small coefficients by up to 7 μV/K. Our only test on a doped crystal whose bands overlap by over 0.1 eV in r²SCAN was Cu₃SbSe₄, which is really a semiconductor, and there it missed measured coefficients by up to 370 μV/K. Our checks add no k-points between the lines that a note describes, so a value can occasionally be off by several times what they show, above all where many bands cross near an edge, as in a supercell. The valence and conduction bands come so close near the Fermi level that the interpolation may not follow them, which our checks wouldn't show. That can put the mean conductivities about 10% off, the first set's mean coefficients about 10% or 10 μV/K, whichever is more, and the other values perhaps further."}, "notes": ["Each mass is that of one parabolic band with as many electrons and the same conductivity or Seebeck coefficient. Those are of the electrons alone, and count the undoped crystal's own among them.", "While one sign of carrier conducts, the coefficient depends on how the relaxation time changes with energy, and not on its length. The second set of values has scattering in proportion to the density of states, which in doped crystals missed measurements by more, nearly always falling short, and sometimes had the wrong sign. Among undoped semimetals it had the measured sign in CoSi, NbP, NbAs, TaAs and ScAs, but on r²SCAN's bands not in Fe₂VAl.", "Doping only moves the Fermi level in the static crystal's bands, which is crude at 10²¹ per cm³. Phonon drag and polarons are left out, and whether the crystal can be so doped or so heated isn't calculated.", "The remaining notes are on the crystal's structure and ground state.", "A measured crystal that otherwise matches it is reported with a distortion to a lower symmetry, which the calculated one lacks."], "caution": "Some of these results are doubtful; see the notes after them.", "structure": {"cell": {"a": 9.173, "b": 4.559, "c": 9.192}, "sites": [["La", "2a", 0, 0, 0], ["La", "2c", 0.25, 0.4763, 0.4528], ["Te", "2a", 0, 0, 0.36], ["Te", "2b", 0, 0.5, 0.7276], ["Te", "2c", 0.25, 0.494, 0.093], ["Te", "2c", 0.25, 0.9426, 0.7262]], "relaxed_in": "r²SCAN+rVV10", "starting_structure": "a calculated one from the Materials Project"}, "values": {"net_doping_per_cm3": [1e+18, 1e+19, 1e+20, 1e+21], "seebeck_coefficient_microvolt_per_K": {"300 K": [138, 120, null, -33], "600 K": [100, 92, -11, -58], "900 K": [86, 82, 36, -75]}, "seebeck_coefficient_with_scattering_by_density_of_states_microvolt_per_K": {"300 K": [null, null, null, -45], "600 K": [null, null, 49, -52], "900 K": [109, 108, 87, -51]}, "seebeck_coefficient_by_axis_microvolt_per_K": {"a": {"300 K": [null, null, null, -27], "600 K": [135, 131, 47, -52], "900 K": [122, 120, 91, -67]}, "b": {"300 K": [null, null, null, -38], "600 K": [62, 51, null, -63], "900 K": [45, 39, -20, -81]}, "c": {"300 K": [null, null, null, null], "600 K": [null, null, null, null], "900 K": [null, null, null, null]}}, "conductivity_over_relaxation_time_1e18_per_ohm_m_s": {"300 K": [null, null, 10, 70], "600 K": [21, 20, 18, 70], "900 K": [35, 34, 30, 69]}, "conductivity_over_relaxation_time_by_axis_1e18_per_ohm_m_s": {"a": {"300 K": [null, null, 14, 72], "600 K": [38, 36, 27, 75], "900 K": [62, 60, 50, 76]}, "b": {"300 K": [null, null, 14, 130], "600 K": [23, 22, 23, 130], "900 K": [40, 40, 39, 120]}, "c": {"300 K": [null, null, null, null], "600 K": [null, null, null, null], "900 K": [null, null, null, null]}}, "undoped_seebeck_coefficient_microvolt_per_K": {"300 K": 139, "600 K": 100, "900 K": 86}, "undoped_seebeck_coefficient_with_scattering_by_density_of_states_microvolt_per_K": {"300 K": null, "600 K": null, "900 K": 109}, "undoped_seebeck_coefficient_by_axis_microvolt_per_K": {"a": {"300 K": null, "600 K": 135, "900 K": 122}, "b": {"300 K": null, "600 K": 63, "900 K": 45}, "c": {"300 K": null, "600 K": null, "900 K": null}}, "undoped_conductivity_over_relaxation_time_1e18_per_ohm_m_s": {"300 K": null, "600 K": 21, "900 K": 35}, "undoped_conductivity_over_relaxation_time_by_axis_1e18_per_ohm_m_s": {"a": {"300 K": null, "600 K": 38, "900 K": 62}, "b": {"300 K": null, "600 K": 23, "900 K": 40}, "c": {"300 K": null, "600 K": null, "900 K": null}}, "undoped_carriers_of_each_sign_per_cm3": {"300 K": 2.4e+19, "600 K": 6e+19, "900 K": 1.1e+20}, "fermi_level_above_the_conduction_band_bottom_eV": {"300 K": [0.07, 0.08, 0.15, 0.37], "600 K": [0.07, 0.08, 0.13, 0.36], "900 K": [0.06, 0.07, 0.11, 0.36]}, "conductivity_mass_in_electron_masses": {"300 K": [null, null, 0.29, 0.4], "600 K": [0.31, 0.31, 0.31, 0.4], "900 K": [0.34, 0.34, 0.34, 0.41]}, "seebeck_mass_in_electron_masses": {"300 K": [null, null, null, 1.1], "600 K": [0.99, 1.0, 1.0, 0.99], "900 K": [1.0, 1.0, 1.0, 0.95]}, "highest_power_factor_over_relaxation_time_1e10_W_per_m_K2_s": {"300 K": null, "600 K": 30, "900 K": 40}, "doping_at_that_power_factor_per_cm3": {"300 K": null, "600 K": 5e+20, "900 K": 9e+20}, "seebeck_coefficient_at_that_power_factor_microvolt_per_K": {"300 K": null, "600 K": -86, "900 K": -80}, "with_a_coefficient_of_at_least_100_microvolt_per_K": {"highest_power_factor_over_relaxation_time_1e10_W_per_m_K2_s": {"300 K": null}, "doping_at_that_power_factor_per_cm3": {"300 K": null}, "seebeck_coefficient_at_that_power_factor_microvolt_per_K": {"300 K": null}}, "overlap_of_these_bands_eV": 0.06}, "ground_state": {"method": "r²SCAN+rVV10", "program": "dft", "energy_above_hull_meV_per_atom": 0, "magnetic_order": "none"}, "notes_on_the_results": {"notes": ["The bands are r²SCAN's, corrected by a fit to HSE06's own levels at 50 k-points. Near the edges the fit misses a point that is left out of it by about 7 meV, on average.", "The bands have an overlap of 0.06 eV, against an overlap of 0.12 eV in r²SCAN with spin–orbit coupling. A narrow gap or an overlap can change much with the method, and these results with it. HSE06 was made self-consistent on a thin k-mesh, which can widen a narrow gap by about 0.05 eV. HSE06 places f bands only roughly, so these results would be unreliable if the narrow f bands of La lay near a band edge, which this calculation doesn't tell.", "Within 0.3 eV of their bottom, the conduction bands have minima at Γ (one valley), at a point near k = (0.42, 0, 0.02) (2 valleys, in one spin–orbit branch, 0.09 eV higher), at a point near k = (0.44, 0, 0) (2 valleys, in one spin–orbit branch, 0.14 eV higher), at the zone-boundary point k = (0.5, 0, 0.5) (one valley, in one spin–orbit branch, 0.24 eV higher) and further off at other points. Here k is in the reciprocal axes of the conventional cell. Valleys with a barrier of under 15 meV between them count as one. Where the coupling parts the spins, a valley that is named for a point may lie beside it. Where two bands cross, the interpolation can make the crossing look like a valley.", "The sums count the calculated bands' states within 1.2 eV of the band edges, with BoltzTraP2's limit on the Fermi function's argument (fd._FD_XMAX) set to 60. For the second set, our script finds the mean squared velocity at each energy in bins of 0.005 meV, on up to eight randomly shifted k-meshes.", "BoltzTraP2 interpolated the bands from 934 k-points that symmetry leaves distinct, and misses further points near the edges by about 8 meV. The crystal's lattice planes lie up to 9.2 Å apart, so each k-point near a band edge was put on a line of 12 across the zone, at right angles to those planes. As a check, the sums were repeated with lines of half as many, and with a Fourier series that is smoother from one line to the next, and on a coarser mesh of the interpolated bands, each time with other random shifts. That changes the given tables of Seebeck coefficients and conductivities by 5% or less, with a coefficient's size taken as at least 86 μV/K and at most 500. Any that it changes by over 5%, or doesn't give, is null, as is an axis's coefficient wherever its conductivity is. So is any mass or power factor that rests on one, or itself changes by over 10%, or whose best doping isn't settled.", "If the real crystal has a gap, even HSE06 may leave it too narrow or closed, since the structure was relaxed without one, which can move the bonds that set it.", "The undoped crystal's own electrons and holes change the coefficient by 10 μV/K or more up to 10²⁰ per cm³ at 300 K, up to 10²⁰ at 600 K and up to 10²⁰ at 900 K, and the second set's often at heavier doping and lower temperature too. Those values, of which some even have their sign reversed, hang on the overlap, and on giving electrons and holes the same relaxation time.", "The undoped values hang on the overlap, and the coefficient above all on the assumption that electrons and holes have the same relaxation time.", "The values without an axis are for grains of all orientations side by side. It can conduct under 5% as well along c as it does at best, so the coefficient there is of little use, and a few carriers of the other sign can set it.", "The highest power factor is sought among the dopings of 10¹⁷ to 10²¹ per cm³ that give the coefficient the carriers' own sign, and leave the Fermi level within 0.5 eV of the overlap. At 600 and 900 K its coefficient is under 100 μV/K in size, so the carriers' own conduction of heat would leave a poor thermoelectric.", "The remaining notes are on the crystal's structure and ground state.", "The ground state's bands, in r²SCAN+rVV10, touch or overlap only slightly, and that functional can close a real gap."]}, "run_times": {"this_property": ["r²SCAN single point, 2 runs (12 atoms): 17 s (24 k-points) and 39 s (108 k-points) on 4 vCPUs (AMD EPYC).", "r²SCAN single point with band energies, 3 runs (12 atoms, 72 k-points): from 14 s (bands at 39 k-points) to 49 s (bands at 349 k-points) on 16 vCPUs (AMD EPYC), summing to 88 s.", "r²SCAN single point with band energies (12 atoms, 72 k-points, bands at 22 k-points): 36 s on 4 vCPUs (AMD EPYC).", "r²SCAN+SOC single point with band energies, 16 runs (12 atoms, 60 k-points): from 24 s (bands at 4 k-points) to 95 s (bands at 77 k-points) on 16 vCPUs (AMD EPYC), summing to 18 min.", "Gaussian-process model of a hybrid's correction to the bands, 4 runs: 3 s each on 4 vCPUs (AMD EPYC), summing to 12 s.", "HSE06+SOC single point with band energies, 4 runs (12 atoms, 12 k-points, light settings): from 3.4 min (bands at 9 k-points) to 4.2 min (bands at 12 k-points) on 32 vCPUs (AMD EPYC), summing to 15 min.", "r²SCAN+SOC single point with band energies, 4 runs (12 atoms, 60 k-points): from 1.8 min to 3.9 min (both of those: bands at 71 k-points) on 16 vCPUs (Intel Xeon), summing to 11 min.", "BoltzTraP2, band interpolation and Boltzmann transport, 4 runs (12 atoms, 14 bands): from 16 s to 39 s (both of those: 934 irreducible k-points) on 4 vCPUs (AMD EPYC), summing to 1.9 min.", "BoltzTraP2, band interpolation and search for valleys (12 atoms, 14 bands, 657 irreducible k-points): 15 s on 4 vCPUs (AMD EPYC).", "Together these used 17 vCPU-hours."]}}